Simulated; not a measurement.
{"material": "amorphous Ta₈₀Ti₁₃Si₇ oxide", "nominal_atomic_percent": {"O": 70.59, "Si": 2.06, "Ta": 23.53, "Ti": 3.82}, "how_its_cells_were_made": "The learned potential PET-MAD-S 1.6 cooled 6 melts of about 102 atoms (starting temperature 4000 to 4500 K) at 87 to 99 K/ps, with its pressure corrected to DFT's, to 45% of their starting temperature, and then to 300 K in a few ps. VASP, in r²SCAN+rVV10 without spin, then relaxed each glass's atoms and volume at 0 K. Springs kept the hot anions from pairing. So fast a quench leaves more disorder than a real glass has, and the composition may really crystallise or unmix.", "cell": "Number 4 of 6. One cell's values scatter about the glass's.", "atoms_in_the_cell": {"O": 72, "Si": 2, "Ta": 24, "Ti": 4}, "structure": {"method": "A learned potential's quench, last relaxed in r²SCAN+rVV10 by our DFT code.", "cubic_cell_side_angstrom": 11.379, "positions_angstrom": {"O": [[6.87, 5.2, 9.8], [4.14, 5.39, 3.53], [9.58, 4.89, 1.47], [6.6, 5.22, 3.32], [8.01, 10.88, 4.9], [5.57, 1.88, 4.89], [7.31, 3.53, 1.37], [1.51, 9.38, 0.53], [0.89, 10.08, 9.31], [5.28, 3.98, 8.33], [2.61, 3.67, 4.44], [9.92, 3.23, 3.09], [1.55, 2.1, 9.24], [9.95, 8.18, 10.7], [2.77, 5.87, 6.01], [2.9, 0.82, 3.74], [0.25, 0.46, 0.23], [7.9, 6.99, 0.75], [7.46, 3.07, 4.11], [0.28, 5.78, 0.64], [0.77, 2.46, 2.84], [7.51, 8.73, 6.59], [7.76, 9.14, 9.57], [9.15, 1.65, 5.28], [2.52, 7.06, 3.01], [0.32, 5.29, 3.54], [4.62, 3.03, 2.66], [5.39, 5.54, 0.75], [9.77, 5.55, 10.14], [2.0, 9.72, 3.27], [0.38, 3.1, 0.31], [3.1, 0.34, 10.67], [9.79, 8.4, 4.75], [9.77, 10.77, 10.09], [3.95, 10.16, 1.38], [2.75, 2.17, 1.02], [5.14, 7.11, 10.25], [10.04, 0.53, 2.63], [2.16, 4.54, 2.09], [5.67, 10.85, 9.4], [5.29, 3.23, 10.81], [9.08, 5.75, 4.01], [4.74, 7.66, 1.91], [7.67, 2.57, 9.69], [7.29, 2.59, 6.96], [2.7, 7.12, 0.64], [5.16, 4.5, 5.83], [8.76, 4.83, 7.82], [2.11, 0.71, 6.42], [2.01, 9.42, 5.83], [1.26, 7.59, 9.99], [3.85, 5.91, 8.6], [11.14, 0.83, 7.8], [5.28, 8.7, 7.89], [8.64, 1.48, 0.39], [3.23, 4.96, 11.09], [2.45, 7.92, 7.78], [11.17, 3.57, 7.6], [10.4, 7.49, 2.08], [5.97, 9.28, 0.15], [5.85, 0.77, 0.48], [8.85, 10.62, 7.63], [8.73, 9.98, 0.77], [2.69, 3.36, 7.24], [0.05, 11.3, 4.66], [11.16, 6.63, 7.43], [6.46, 0.02, 6.89], [0.89, 5.01, 9.42], [0.79, 7.15, 4.99], [3.37, 9.19, 10.04], [0.38, 2.44, 5.47], [10.9, 9.32, 6.99]], "Si": [[1.71, 9.12, 10.31], [8.95, 9.45, 10.61]], "Ta": [[1.63, 1.57, 11.01], [8.93, 9.66, 5.93], [3.68, 5.79, 1.64], [10.61, 1.72, 4.2], [2.22, 5.58, 4.23], [4.98, 5.01, 10.05], [6.06, 7.49, 0.53], [9.77, 6.56, 0.32], [8.22, 4.35, 2.89], [5.54, 3.81, 4.13], [9.82, 0.19, 0.85], [7.27, 3.85, 8.4], [0.05, 4.06, 1.85], [2.77, 2.48, 2.9], [0.97, 8.05, 6.67], [10.49, 6.92, 3.81], [6.76, 9.96, 8.09], [1.16, 2.17, 7.28], [1.84, 11.0, 4.85], [10.63, 5.14, 8.4], [4.73, 10.82, 11.09], [7.19, 1.29, 5.61], [6.83, 2.34, 0.04], [2.77, 8.81, 1.87]], "Ti": [[3.99, 7.89, 8.79], [10.71, 10.67, 8.43], [1.62, 5.96, 10.74], [3.82, 4.7, 7.08]]}}, "density": {"method": "The volume that VASP's r²SCAN+rVV10 gave after the learned potential's quench.", "known_error": "It was 4% from the measured density (root mean square) in 45 oxide glasses and dense films.", "g_per_cm3": 6.47}, "thermal_conductivity": {"method": "Calculated by the harmonic theory of Allen and Feldman, in r²SCAN+rVV10 without spin, by our plane-wave PAW DFT code. That relaxed the cell's atoms again at its volume, to 0.003 eV/Å, and found its force constants by perturbation theory, at 500 eV and Γ. They were interpolated to 4×4×4 wavevectors, with the long-ranged forces of the Born charges. A mode's diffusivity sums its couplings to the others by the heat flux, and we gave that sum's delta function a Gaussian's standard deviation of 1.1 meV, which is four spacings of the lower half of the modes. The modes have Bose–Einstein statistics, and the structure is frozen at every temperature. Anharmonicity, the long free paths of sound waves, any electrons' heat and a film's interfaces are left out.", "known_error": "It usually reads low, and it failed its check on films. For about 55 bulk oxide glasses at room temperature, it gave a median 0.8 of the measured value, and 0.65 to 1.1 for eight in ten. About a quarter of those were measured as diffusivities, which we multiplied by our own heat capacities. For 19 oxide and nitride films the median was 0.8 too, but that range was 0.5 to 1.6, and it predicted the changes between one laboratory's films no better than assuming none. In–Zn and In–Ga–Zn oxides read 0.45 to 0.75, and no oxide of Hf or Zr could be checked. Other temperatures are nearly unchecked, and the cold values can be much lower still, as Si₃N₄'s was at 100 K.", "at_300_k_w_per_m_k": 0.628, "along_x_y_and_z_at_300_k_w_per_m_k": [0.605, 0.618, 0.661], "by_temperature_w_per_m_k": {"100 K": 0.333, "150 K": 0.448, "200 K": 0.528, "250 K": 0.585, "300 K": 0.628, "400 K": 0.685, "500 K": 0.718, "600 K": 0.739}}, "dielectric_response": {"method": "Perturbation theory in r²SCAN+rVV10 by our DFT code, on a shifted 2×2×2 mesh, with the ions' part from the harmonic modes at Γ. One soft mode can dominate that part in a cell.", "known_error": "These weren't themselves checked against measurements. In 356 oxide cells both constants were a median 2% above those of a method in VASP, whose static constant erred by about 25% against measured oxides. That one was 1.6 to 1.8 times too high for five of nine films with much La or Zr, and only 0.4 to 0.6 of the four highest measured constants, those of Nb₂O₅, SrTa₂O₆, LaLuO₃ and a bismuth borate.", "electronic_dielectric_constant": 4.09, "static_dielectric_constant": 16.0, "mean_born_charges_e": {"O": -2.44, "Si": 3.77, "Ta": 6.2, "Ti": 4.9}}, "run_times": ["r²SCAN+rVV10 relaxation, perturbation theory with a field and Allen–Feldman sums in our DFT code (102 atoms): 708 s on 16 vCPUs (AMD EPYC)."]}